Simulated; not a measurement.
{"material": "amorphous Ta₆₄Hf₂₇Si₉ oxide", "family": "optical oxide films and glasses", "design": {"base": "Ta", "second": "Hf", "second_percent": 27, "third": "Si", "third_percent": 9, "fourth": null, "fourth_percent": 0}, "nominal_atomic_percent": {"Hf": 8.13, "O": 69.88, "Si": 2.71, "Ta": 19.28}, "method": "The learned potential PET-MAD-S 1.6 cooled 6 melts of about 102 atoms (starting temperature 4300 to 4500 K) at 94 to 99 K/ps, with its pressure corrected to DFT's, to 45% of their starting temperature, and then to 300 K in a few ps. r²SCAN+rVV10 then relaxed each glass's atoms and volume at 0 K. Springs kept the hot anions from pairing. So fast a quench leaves more disorder than a real glass has, and the composition may really crystallise or unmix. VASP then calculated the cells in r²SCAN+rVV10 at one k-point, without spin. A cell counts as relaxed if no force is over 0.15 eV/Å. A learned potential proposes how the ions follow a strain or a field, and directions in which it slides are pinned. That can leave one cell's modulus a fifth too high. The moduli are Voigt's averages, an upper bound. Neighbours are counted within 1.32 times the cation's usual distance to its three nearest anions, and their means are over the cations. The mean bond length averages each kind of bond's median. The formation energy is from the elements' crystals and molecules, whose runs had their own cutoff and k-meshes, with no correction. The electrons' responses are plain r²SCAN's. The spectrum is of independent electrons on a finer mesh, with the empty bands raised by HSE06's shift. Tauc's line is fitted where α is 30,000 to 200,000 per cm, and no gap is given where it ends well below the cells' lowest transitions. The index is at 633 nm, from ε∞ in a finite field, with that spectrum's dispersion.", "check_against_measurements": {"summary": "Against measurements on dense films and bulk glasses of oxides and oxynitrides, this method's mean error, and its root-mean-square error in a change, were: density 1% low and 5% (45 cases); Young's modulus 18% low and 21% (29 cases); index 1% high and 3% (34 cases); dielectric constant κ 3% low and 37% (76 cases); Tauc gap 13% low and 23% (31 cases, and 1 with no value). Over amorphous materials of all sorts, they were 1% high and 2% for 50 bond lengths, and 1% high and 13% for 53 coordination numbers. No formation energy or thermal conductivity was compared.", "properties": {"density": {"bar": "met", "least_change_taken_as_resolved": "12%"}, "Young's modulus": {"bar": "missed, with an error in a change of 21% (23% among films), against a bar of 11% and 64% for predicting no change", "least_change_taken_as_resolved": "26%"}, "refractive index": {"bar": "missed, with an error in a change of 4.1% among films, against a bar of 3.5% and 19% for predicting no change", "least_change_taken_as_resolved": "7%"}, "dielectric constant κ": {"bar": "missed, with an error in a change of 37% (45% among films), against a bar of 15% and 90% for predicting no change", "least_change_taken_as_resolved": "57%"}, "Tauc gap": {"bar": "missed, with an error in a change of 23%, against a bar of 9% and 39% for predicting no change", "least_change_taken_as_resolved": "26%"}, "mean bond length": {"bar": "missed, with an error in a change of 2.7% among films, against a bar of 2% and 22% for predicting no change", "least_change_taken_as_resolved": "4%"}, "mean coordination number": {"bar": "missed, with an error in a change of 13% (15% among films), against a bar of 10% and 69% for predicting no change", "least_change_taken_as_resolved": "17%"}}}, "density_g_per_cm3": {"mean": 7.658, "standard_error": 0.049, "cells": 6}, "youngs_modulus_gpa": {"mean": 104.984, "standard_error": 4.948, "cells": 6}, "refractive_index": {"mean": 2.072, "standard_error": 0.009, "cells": 4}, "static_dielectric_constant": {"mean": 17.403, "standard_error": 0.491, "cells": 4}, "tauc_gap_ev": {"mean": 4.792, "standard_error": 0.027, "cells": 4}, "mean_coordination": {"mean": 5.69, "standard_error": 0.041, "cells": 6}, "mean_bond_length_angstrom": {"mean": 1.982, "standard_error": 0.003, "cells": 6}, "formation_energy_ev_per_atom": {"mean": -3.188, "standard_error": 0.004, "cells": 6}, "reuss_lower_bound_on_youngs_modulus_gpa": 80.189, "neighbours": {"Hf": {"O": {"number": 6.265, "median_distance_angstrom": 2.101}}, "O": {"Hf": {"number": 0.719, "median_distance_angstrom": 2.101}, "Si": {"number": 0.164, "median_distance_angstrom": 1.627}, "Ta": {"number": 1.569, "median_distance_angstrom": 1.965}}, "Si": {"O": {"number": 4.118, "median_distance_angstrom": 1.627}}, "Ta": {"O": {"number": 5.678, "median_distance_angstrom": 1.965}}}, "spectrum": {"note": "Near and below the gap it includes the defect states that so fast a quench leaves.", "photon_energy_ev": [3.8, 4.3, 4.8, 5.3, 5.8, 6.3, 6.8, 7.3, 7.8], "epsilon_2": [0.0, 0.0, 0.027, 0.628, 2.123, 3.769, 4.903, 5.124, 4.787]}, "notes_on_the_results": {"remarks": ["HSE06's highest filled and lowest empty levels at Γ, which may be a defect's, lie 4.63, 4.88, 4.88, 4.95 eV apart in the cells. It puts the six levels on each side of the gap 1.08 eV further apart, on average, than r²SCAN does.", "Tauc's line is fitted to the cells' mean r²SCAN spectrum of independent electrons, raised by that much, where α is 30,000 to 200,000 cm⁻¹. α first reaches 10,000 cm⁻¹ at 4.95 eV and 100,000 cm⁻¹ at 5.45 eV.", "The cells' own indices are 2.086, 2.086, 2.051, 2.065, and those cells' mean density is 7.718 g/cm³."]}, "run_times": ["melt and quench on the learned potential PET-MAD-S 1.6 (with VASP's single points, to correct its pressure), 6 runs (96 to 103 atoms): 7,279 to 9,492 s each on 4 vCPUs (AMD EPYC).", "r²SCAN+rVV10 relaxation in VASP, 6 runs (96 to 103 atoms): 554 to 2,420 s each on 16 vCPUs (AMD EPYC, Intel Xeon).", "r²SCAN response to a field in VASP, 4 runs (96 to 103 atoms): 826 to 3,635 s each on 16 vCPUs (AMD EPYC, Intel Xeon).", "r²SCAN+rVV10 force constants in VASP, 4 runs (96 to 103 atoms): 543 to 833 s each on 16 vCPUs (AMD EPYC, Intel Xeon).", "r²SCAN+rVV10 elastic constants in VASP, 6 runs (96 to 103 atoms): 923 to 1,409 s each on 16 vCPUs (AMD EPYC, Intel Xeon).", "HSE06 levels in VASP, 4 runs (96 to 103 atoms): 147 to 314 s each on 16 vCPUs (AMD EPYC, Intel Xeon).", "r²SCAN optical spectrum in VASP, 4 runs (96 to 103 atoms): 654 to 1,137 s each on 16 vCPUs (AMD EPYC, Intel Xeon)."]}